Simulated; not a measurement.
{"formula": "Sc2Zn3", "space_group": "Cmcm", "property": "surface energy and work function", "of": {"face": "(0 1 0)", "termination": "Sc, with Zn at 1.01 Å beneath it as cut"}, "method": {"name": "r²SCAN on a slab", "program": "dft", "known_error": "In our r²SCAN tests on four faces of Fe and Ni, work functions were 0.25 to 1.0 eV too low, and Fe's mean surface energy matched measurement; other magnets' are untested."}, "notes": ["The slab was started in the crystal's magnetic order, and no other was tried at the face.", "The surface stress is rough: in our test on one face of a metal, it went from 0.8 to 1.9 N/m with the mesh and the thickness.", "The cut breaks 28.7 Sc–Sc (3.32 Å) and 14.3 Sc–Zn (2.96 Å) bonds per nm², for the two new faces together.", "The slab is bare and stoichiometric. A learned potential (PET-OMat) chose its cut and starting positions, from which r²SCAN relaxed it. A reconstruction may have been missed, and no other thickness was tried."], "caution": "The crystal's structure or ground state is in some doubt; see the notes after the results.", "structure": {"cell": {"a": 3.254, "b": 25.725, "c": 4.284}, "sites": [["Sc", "4c", 0, 0.0739, 0.25], ["Sc", "4c", 0, 0.7879, 0.25], ["Zn", "4c", 0, 0.3802, 0.25], ["Zn", "4c", 0, 0.4764, 0.25], ["Zn", "4c", 0, 0.6729, 0.25]], "relaxed_in": "r²SCAN", "starting_structure": "a calculated one from the Alexandria database", "slab": {"atoms": 20, "thickness_A": 25.7, "surface_cell": {"a": 3.25, "b": 4.28, "gamma": 90.0}}}, "values": {"surface_energy_J_per_m2": 1.29, "work_function_eV": 3.03, "tensile_surface_stress_averaged_over_directions_N_per_m": 1.0, "outer_atoms_move_out_from_slab_middle_A": {"Sc": -0.12}}, "ground_state": {"method": "r²SCAN", "program": "dft", "energy_above_hull_meV_per_atom": 34, "magnetic_order": "antiferromagnetic", "kind_of_order_is_decided_in_this_method": false}, "notes_on_the_results": {"notes": ["The remaining notes are on the crystal's structure and ground state.", "The magnetic order is undecided, since the lowest states are too close to rank with confidence. DFT often gives a metal weak moments that the real one lacks, so this one's may not be real."]}, "run_times": {"this_property": ["The learned potential PET-OMat, first guess at the structure, which DFT may not use (20 atoms): 8 s on 4 vCPUs (AMD EPYC).", "The learned potential PET-OMat, screening and relaxations of candidate slabs, 4 runs: from 30 s (at most 96 atoms, 1 face) to 2.3 min (at most 120 atoms, 5 faces) on 16 vCPUs, summing to 4.9 min.", "r²SCAN relaxation in a fixed cell, 4 runs (spin-polarised, cell with vacuum): from 43 s (20 atoms, 108 k-points, 4 steps) to 4.3 min (60 atoms, 24 k-points, 6 steps) on 16 vCPUs, summing to 11 min.", "r²SCAN single point, 7 runs (spin-polarised): from 70 s (20 atoms, 544 k-points) to 4.5 min (60 atoms, 34 k-points, cell with vacuum) on 16 vCPUs (AMD EPYC), summing to 17 min.", "Together these used 8.7 vCPU-hours.", "These runs were for 4 cuts of its faces together."]}}